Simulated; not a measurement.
{"formula": "Pd6Zn2B", "space_group": "Fm-3m", "property": "orbital make-up of the electronic states", "method": {"name": "r²SCAN, with Löwdin's projections of the states", "program": "our DFT code", "known_error": "In our tests on 61 crystals, our DFT code and VASP agreed within 0.05 eV on a centre and 1 point on a share nine times in ten, but another choice of orbitals often changes a share by 10 to 60% of itself, and typically moves a centre by 0.1 eV, or by 0.3 for an early metal's d and 0.7 for a metal's p."}, "notes": ["Our DFT code projects the states on free atoms' orbitals, made orthogonal by Löwdin's method, and our own script averages over energy, so counts and shares are approximate.", "A shell's centre is the mean energy of the middle 80% of its filled states, over all its element's atoms, and its marks are the means around their 10% and 90% points. Its count includes its share of the bonds, so a formally empty shell has one too.", "In our tests against measurement (in arXiv:1505.05245 and arXiv:2007.11150), r²SCAN put the d states of Zn and Cd 1.6 to 3.2 eV too high.", "Energies are from the Fermi level, and states are counted down to −12 eV, or −17 for Zn 3d and B 2p. A shell may have gaps between its marks, so its centre is a mean and needn't be a level. Weight in a distant band can pull a mark far out, and the centre too.", "Densities of states are of both spins, and are converged to about 5%, except beside narrow peaks and in dips. Those at the Fermi level are averaged over about 0.1 eV, so beside a steep edge they take in its tail."], "caution": "Some of these results are doubtful; see the notes after them.", "structure": {"cell": {"a": 7.966}, "sites": [["Pd", "24e", 0.2561, 0, 0], ["Zn", "8c", 0.25, 0.25, 0.25], ["B", "4a", 0, 0, 0]], "relaxed_in": "r²SCAN", "starting_structure": "a calculated one from the Alexandria database"}, "values": {"filled_shells": {"Pd 4d": {"electrons_per_atom": 9.4, "centre_eV": -2.71, "lower_mark_eV": -5.1, "upper_mark_eV": -0.9}, "Zn 3d": {"electrons_per_atom": 10.0, "centre_eV": -6.8, "lower_mark_eV": -6.9, "upper_mark_eV": -6.4}, "B 2p": {"electrons_per_atom": 2.2, "centre_eV": -5.13, "lower_mark_eV": -6.5, "upper_mark_eV": -1.8}}, "states_at_the_fermi_level_per_eV_per_atom": 0.26, "mean_states_per_eV_per_atom_in_ranges_from_the_fermi_level": {"−1.5 to 0 eV": 1.08, "−0.3 to 0 eV": 0.64, "0 to 0.3 eV": 0.18, "0 to 1.5 eV": 0.18}, "shares_at_the_fermi_level_percent": {"Pd 4d": 45, "B 2p": 7, "Zn 3d": 1, "the rest": 47}, "states_at_the_fermi_level_per_eV_per_atom_of_its_element": {"Pd 4d": 0.18, "Zn 3d": 0.011, "B 2p": 0.17}}, "ground_state": {"method": "r²SCAN", "program": "our DFT code", "energy_above_hull_meV_per_atom": 2, "magnetic_order": "none"}, "notes_on_the_results": {"notes": ["Within 1.5 eV of the Fermi level the density of states, per eV and atom and averaged over about 0.1 eV, is highest (2.25) at the lower end of that range. Within 1.5 eV of the Fermi level it is lowest (0.093) at +0.80 eV.", "The rest of the states lies in shells that aren't named, such as most elements' outer s, or in no orbital, as between the atoms. At the Fermi level it is so large that the named shells are a poor description. Most metals' empty p shells aren't projected on, so their neighbours' counts and shares take in part of that weight."]}, "run_times": {"this_property": ["Our DFT code, r²SCAN single point with density of states (9 atoms, 8×8×8 k-mesh, 14×14×14 k-mesh for the density of states): 25 s on 4 vCPUs (AMD EPYC)."]}}